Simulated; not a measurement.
{"formula": "Rh5PdGa6", "space_group": "Immm", "property": "Bader charges", "method": {"name": "r²SCAN, with Bader's analysis of the density", "program": "our DFT code", "known_error": "In our tests on over 100 crystals, our DFT code's and VASP's mean charges of an element differed by 0.01 e in the median, and by about 0.3 e at most, in perchlorates, where our DFT code's match a calculation with all the electrons."}, "notes": ["A Bader charge is not an oxidation state: in a salt it's usually smaller, and in an alloy it also counts how the atoms share the space.", "Our own script averages the atoms' charges, and gives any maximum of the density on a bond between two like atoms of a non-metal or metalloid to those atoms.", "Electrons between the atoms, as in an electride, count as an atom's unless the density has a maximum there."], "structure": {"cell": {"a": 4.298, "b": 5.925, "c": 12.918}, "sites": [["Rh", "2a", 0, 0, 0], ["Rh", "4i", 0, 0, 0.333], ["Rh", "4j", 0.5, 0, 0.164], ["Pd", "2d", 0.5, 0, 0.5], ["Ga", "4h", 0, 0.252, 0.5], ["Ga", "8l", 0, 0.2487, 0.1687]], "relaxed_in": "r²SCAN", "starting_structure": "a calculated one from the Alexandria database"}, "values": {"mean_charges_e": {"Rh": -0.67, "Pd": -0.54, "Ga": 0.64}, "mean_basin_volumes_Å3": {"Rh": 16.4, "Pd": 16.0, "Ga": 11.1}}, "ground_state": {"method": "r²SCAN", "program": "our DFT code", "energy_above_hull_meV_per_atom": 37, "magnetic_order": "none"}, "run_times": {"this_property": ["Our DFT code, r²SCAN single point with Bader charges (12 atoms, 540 k-points): 30 s on 4 vCPUs (AMD EPYC)."]}}